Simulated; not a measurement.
{"property": "hyperfine couplings of a paramagnetic defect, as ESR and ENDOR would see them", "host": "zinc-blende GaAs", "formula": "GaAs", "defect": "Mg on a site of Ga next to O on a site of As", "symbol": "Mg_Ga–O_As", "charge": -1, "spin_S": "1/2", "method": "Every coupling is calculated by DFT, and not measured, in the plane-wave PAW program VASP 6.6.1 (a patched build), with the tensors as in Szász, Hornos, Marsman and Gali (Phys. Rev. B 88, 075202). Each is under its method's name: the screened hybrid HSE06; DD-PBE0, an unscreened hybrid with a share of 1/ε∞ = 0.086 of exact exchange (with ε∞ from r²SCAN in our DFT code); the meta-GGA r²SCAN; or the GGA PBEsol. With less exact exchange a trapped carrier tends to spread further. The cell has 216 sites, on r²SCAN's lattice from our DFT code, with one mean-value k-point, a cutoff of 405 eV and the PAW files As_GW, Ga_GW, Mg_pv and O. The starting structure and the spin came from an earlier search over sites, shapes and spins, in r²SCAN and HSE06 in our DFT code. HSE06 relaxed it at that spin, aiming at forces under 0.05 eV/Å. Each method was then made self-consistent at that one structure and spin, from HSE06's orbitals. To show the one k-point's error, which is probably smaller in the hybrids, PBEsol was also run on a 2×2×2 Monkhorst–Pack mesh. The contact term includes VASP's perturbative term for the core's polarisation at O, which VASP finds with a GGA's potential in every method. It leaves out the frozen core's polarisation at As, Ga and Mg. No quadrupole coupling is given for Ga, as the field gradient there depends too much on the PAW file or on spin–orbit coupling. The calculation is scalar-relativistic, with no spin–orbit coupling, and so has no g shift and no orbital term. It has no vibrations either. Nuclear spins, moments and abundances are from EasySpin's table, after Stone (IAEA INDC(NDS)-0658 and 0650).", "lab_check": "For nuclei other than transition-metal guests' own, the method passed its check against 73 measured couplings of 45 centres: HSE06's median error in a coupling's size was 7%, with 65 within 30%. DD-PBE0's was 7%, r²SCAN's 10% and PBEsol's 19%. HSE06's median error in 16 measured quadrupole couplings' sizes was 8%, and 58 of 71 centres had the point group of their source's model. Signs weren't checked, and many of the measured values were read from abstracts or from others' tables. Another 8 measured centres have no finished calculation.", "known_error": "In tests in HSE06 on a few centres, the largest coupling of the atom with the most spin changed by up to 7% in a cell twice as large (5 centres, in SiC, AlN, Si₃N₄ and HfO₂), by up to 3% with a higher cutoff and finer grids (9 centres), and by under 1% when relaxed further (10). In the first two of those tests, weaker couplings changed by up to 11% and 6%. All of those were at the Γ point. For five more centres in smaller cells of InGaZnO₄, In₂O₃ and ZnO, three of them at a mean-value point, the higher cutoff and finer grids changed none by over 4%. In narrower gaps the spin reaches further, and the errors are larger: for Se⁺ in Si, in PBEsol, 512 sites on a mesh changed the nearest Si's coupling by about 20%, and a weaker one by over a factor of two. Each PAW file was tested on a few small radicals or free ions, against all-electron X2C in PySCF in the same functional, with the coupling's operator by our own code. Each isotope below has VASP's error in a for the worst test with s-like spin, and for the worst with pure p or d spin, whose a comes from polarisation alone, where there was such a test. Those errors are percentages of the all-electron HSE06 value, and a positive one lies on the side away from zero. With p or d spin, much of r²SCAN's and PBEsol's difference from HSE06 in a is this error in the core's treatment, so b and the atoms' spins compare the functionals more fairly. The field gradients weren't tested in that way. Quadrupole couplings of B, Zn, Ga, Ge and In may be somewhat off. Searching 61 defects again, with three times the random moves, found a lower state at 7 of their 183 stable charges (4%).", "definitions": "Couplings are for H = S·A·I, with the state's whole spin S, and include the sign of the isotope's magnetic moment. The isotropic part a is the contact term. The axial part b is half of the dipolar principal value of largest size, so an axial tensor has a + 2b along its axis and a − b across it. At g = 2, 28.0 MHz splits a line by 1 mT. Vzz is the electric field gradient's principal value of largest size, and η is |Vxx − Vyy|/|Vzz|. In the methods other than HSE06, b and Vzz are from the principal values whose axes lie nearest to HSE06's. An atom's spin is the net spin, in electrons, of all the space that is nearer to it than to any other atom, so a vacancy's is shared among its neighbours. The parts by angular momentum are those within its PAW sphere, which misses much of a diffuse orbital and can take in some of a neighbour's. Places are in Å from the defect's middle. They and the axes are in the Cartesian frame of the primitive cell below. A small v is a vacancy.", "notes": ["Its relaxation ended with a force of 0.14 eV/Å."], "structure_in_HSE06": {"in_words": "One O lies 0.64 Å from a 4-fold site of As, with 2 Ga at 1.95 Å and 1 Mg at 2.00 Å. One Mg lies 0.63 Å from a 4-fold site of Ga, with 1 O at 2.00 Å, 3 As at 2.62 to 2.65 Å and 2 Ga at 3.32 to 3.33 Å. Those two atoms are 2.00 Å apart.", "atoms_as_element_x_y_z_spin": ["O -0.43 0.79 -0.43 0.08", "Mg 0.43 -0.79 0.43 0.04", "Ga 0.63 1.65 -1.82 0.01", "Ga -1.82 1.65 0.63 0.01", "As 2.14 0.23 2.14 0.00", "As -0.65 -2.55 2.09 0.01", "As 2.09 -2.55 -0.65 0.01", "Ga -2.01 -1.26 -2.01 0.41"]}, "spin_on_all_atoms_by_element": {"HSE06": {"As": 0.3, "Ga": 0.58, "Mg": 0.04, "O": 0.08}, "DD-PBE0": {"As": 0.33, "Ga": 0.56, "Mg": 0.04, "O": 0.08}, "r²SCAN": {"As": 0.32, "Ga": 0.57, "Mg": 0.03, "O": 0.08}, "PBEsol": {"As": 0.35, "Ga": 0.54, "Mg": 0.04, "O": 0.07}, "PBEsol on the mesh": {"As": 0.34, "Ga": 0.54, "Mg": 0.04, "O": 0.08}}, "isotopes": {"¹⁷O": {"I": "5/2", "γ/2π_MHz/T": -5.774, "Q_barn": -0.0256, "natural_abundance_percent": 0.038, "tests_on_radicals": {"with s-like spin": {"all_electron_a_in_HSE06_MHz": -275, "VASP's_error_percent": {"HSE06": 3, "r²SCAN": 15, "PBEsol": 6}}, "with pure p spin": {"all_electron_a_in_HSE06_MHz": -58.8, "VASP's_error_percent": {"HSE06": 5, "r²SCAN": 69, "PBEsol": 19}}, "VASP's_error_in_b_in_HSE06_percent": 2}}, "²⁵Mg": {"I": "5/2", "γ/2π_MHz/T": -2.608, "Q_barn": 0.199, "natural_abundance_percent": 10.0, "tests_on_radicals": {"with s-like spin": {"all_electron_a_in_HSE06_MHz": -177, "VASP's_error_percent": {"HSE06": 0, "r²SCAN": -6, "PBEsol": 0}}, "VASP's_error_in_b_in_HSE06_percent": 1}}, "⁶⁹Ga": {"I": "3/2", "γ/2π_MHz/T": 10.248, "Q_barn": 0.171, "natural_abundance_percent": 60.108, "tests_on_radicals": {"with s-like spin": {"all_electron_a_in_HSE06_MHz": 1783, "VASP's_error_percent": {"HSE06": 1, "r²SCAN": -4, "PBEsol": 1}}, "with pure p spin": {"all_electron_a_in_HSE06_MHz": -310, "VASP's_error_percent": {"HSE06": 6, "r²SCAN": 39, "PBEsol": 2}}, "VASP's_error_in_b_in_HSE06_percent": 3}}, "⁷⁵As": {"I": "3/2", "γ/2π_MHz/T": 7.315, "Q_barn": 0.314, "natural_abundance_percent": 100.0, "tests_on_radicals": {"with s-like spin": {"all_electron_a_in_HSE06_MHz": 1127, "VASP's_error_percent": {"HSE06": 2, "r²SCAN": -3, "PBEsol": 3}}, "with pure p spin": {"all_electron_a_in_HSE06_MHz": -25.0, "VASP's_error_percent": {"HSE06": 43, "r²SCAN": 218, "PBEsol": -30}}, "VASP's_error_in_b_in_HSE06_percent": 1}}}, "about_the_shells": "No symmetry was imposed on the runs. The approximate point group has those of the crystal's operations that keep the nearby atoms within 0.07 Å (0.2 Å in a flexible network, if its bonds match), and the main spins and their couplings within 15%, in HSE06 or on a mesh if one was run. Spins and tensors are averaged over it, since the supercell and its k-point often have less symmetry than the defect. Where they split like nuclei by more than that, the group found is too low. A shell is the nuclei of one element that lie about as far from the defect's middle and whose principal values match within about 5% of the largest, by symmetry or by chance. Its values are their mean, and its place, neighbours and axis are those of one of them. Only the defect's own atoms, those with the most spin and the most strongly coupled are given, and none that lies nearly as close to the defect's image in the next cell. The values are for one frozen structure, whose spin can be gathered on fewer atoms than ESR finds. A real centre that hops or tunnels between like distortions shows their average, and one on another of the host's sites may differ.", "approximate_point_group": "Cs", "shells": [{"nucleus": "¹⁷O", "count": 1, "role": "the defect's own", "place_Å": "-0.43 0.79 -0.43", "from_the_nearest_atom_with_the_most_spin_Å": 3.03, "neighbours": "2 Ga at 1.95 Å and 1 Mg at 2.00 Å", "spin_on_each_atom": {"HSE06": 0.079, "DD-PBE0": 0.077, "r²SCAN": 0.08, "PBEsol": 0.074, "PBEsol on the mesh": 0.079}, "spin_in_its_sphere_in_HSE06": {"s": 0.011, "p": 0.032}, "isotropic_a_MHz": {"HSE06": -96.7, "r²SCAN": -98.4, "PBEsol": -100, "PBEsol on the mesh": -94.8}, "core's_part_of_a_in_HSE06_MHz": 3.67, "axial_b_MHz": {"HSE06": -6.74, "DD-PBE0": -6.36, "r²SCAN": -7.23, "PBEsol": -5.66, "PBEsol on the mesh": -6.6}, "principal_values_in_HSE06_MHz": [-110, -90.1, -89.9], "axis_of_b_in_HSE06": "0.55 0.63 0.55", "quadrupole_coupling_eQVzz/h_MHz": {"HSE06": -5.65, "DD-PBE0": -5.35, "r²SCAN": -5.45, "PBEsol": -5.07, "PBEsol on the mesh": -5.18}, "η_in_HSE06": 0.89}, {"nucleus": "²⁵Mg", "count": 1, "role": "the defect's own", "place_Å": "0.43 -0.79 0.43", "from_the_nearest_atom_with_the_most_spin_Å": 3.48, "neighbours": "1 O at 2.00 Å and 3 As at 2.62 to 2.65 Å", "spin_on_each_atom": {"HSE06": 0.039, "DD-PBE0": 0.037, "r²SCAN": 0.032, "PBEsol": 0.036, "PBEsol on the mesh": 0.038}, "spin_in_its_sphere_in_HSE06": {"s": 0.001, "p": 0.002}, "isotropic_a_MHz": {"HSE06": -1.82, "DD-PBE0": -2.03, "r²SCAN": -1.0, "PBEsol": -2.26, "PBEsol on the mesh": -3.62}, "axial_b_MHz": {"HSE06": -0.37, "DD-PBE0": -0.36, "r²SCAN": -0.33, "PBEsol": -0.35, "PBEsol on the mesh": -0.32}, "principal_values_in_HSE06_MHz": [-2.55, -1.49, -1.42], "axis_of_b_in_HSE06": "0.71 -0.03 0.71", "quadrupole_coupling_eQVzz/h_MHz": {"HSE06": -11.2, "DD-PBE0": -11.1, "r²SCAN": -11.2, "PBEsol": -10.6, "PBEsol on the mesh": -10.8}, "η_in_HSE06": 0.2}, {"nucleus": "⁶⁹Ga", "count": 1, "role": "the one with the most spin in HSE06", "place_Å": "-2.01 -1.26 -2.01", "neighbours": "3 As at 2.46 to 2.48 Å", "spin_on_each_atom": {"HSE06": 0.414, "DD-PBE0": 0.368, "r²SCAN": 0.401, "PBEsol": 0.326, "PBEsol on the mesh": 0.334}, "spin_in_its_sphere_in_HSE06": {"s": 0.12, "p": 0.2, "d": -0.001}, "isotropic_a_MHz": {"HSE06": 1878, "DD-PBE0": 1634, "r²SCAN": 1795, "PBEsol": 1400, "PBEsol on the mesh": 1442}, "axial_b_MHz": {"HSE06": 80.9, "DD-PBE0": 72.5, "r²SCAN": 81.5, "PBEsol": 63.6, "PBEsol on the mesh": 64.8}, "principal_values_in_HSE06_MHz": [2040, 1799, 1796], "axis_of_b_in_HSE06": "0.60 0.54 0.60"}, {"nucleus": "⁶⁹Ga", "count": 2, "place_Å": "-4.92 -4.09 -2.07", "from_the_nearest_atom_with_the_most_spin_Å": 4.07, "neighbours": "4 As at 2.46 Å", "spin_on_each_atom": {"HSE06": 0.03, "DD-PBE0": 0.03, "r²SCAN": 0.03, "PBEsol": 0.029, "PBEsol on the mesh": 0.028}, "spin_in_its_sphere_in_HSE06": {"s": 0.01, "p": 0.013, "d": 0.003}, "isotropic_a_MHz": {"HSE06": 151, "DD-PBE0": 155, "r²SCAN": 153, "PBEsol": 153, "PBEsol on the mesh": 140}, "axial_b_MHz": {"HSE06": 6.83, "DD-PBE0": 6.39, "r²SCAN": 7.22, "PBEsol": 5.75, "PBEsol on the mesh": 5.78}, "principal_values_in_HSE06_MHz": [164, 145, 143], "axis_of_b_in_HSE06": "0.47 0.42 0.78"}, {"nucleus": "⁷⁵As", "count": 2, "place_Å": "-0.65 -2.69 -3.49", "from_the_nearest_atom_with_the_most_spin_Å": 2.46, "neighbours": "4 Ga at 2.44 to 2.46 Å", "spin_on_each_atom": {"HSE06": 0.065, "DD-PBE0": 0.062, "r²SCAN": 0.063, "PBEsol": 0.057, "PBEsol on the mesh": 0.06}, "spin_in_its_sphere_in_HSE06": {"s": 0.005, "p": 0.024, "d": 0.002}, "isotropic_a_MHz": {"HSE06": 120, "DD-PBE0": 108, "r²SCAN": 124, "PBEsol": 97.1, "PBEsol on the mesh": 89.7}, "axial_b_MHz": {"HSE06": 18.5, "DD-PBE0": 17.5, "r²SCAN": 18.6, "PBEsol": 15.6, "PBEsol on the mesh": 16.8}, "principal_values_in_HSE06_MHz": [157, 105, 99.4], "axis_of_b_in_HSE06": "-0.47 0.62 0.63", "quadrupole_coupling_eQVzz/h_MHz": {"HSE06": 21.1, "DD-PBE0": 23.0, "r²SCAN": 21.8, "PBEsol": 24.7, "PBEsol on the mesh": 25.4}, "η_in_HSE06": 0.34}, {"nucleus": "⁶⁹Ga", "count": 1, "place_Å": "-4.89 -1.25 -4.88", "from_the_nearest_atom_with_the_most_spin_Å": 4.07, "neighbours": "4 As at 2.46 to 2.47 Å", "spin_on_each_atom": {"HSE06": 0.022, "DD-PBE0": 0.021, "r²SCAN": 0.021, "PBEsol": 0.02, "PBEsol on the mesh": 0.022}, "spin_in_its_sphere_in_HSE06": {"s": 0.006, "p": 0.01, "d": 0.003}, "isotropic_a_MHz": {"PBEsol": 77.3, "PBEsol on the mesh": 107}, "axial_b_MHz": {"HSE06": 5.0, "DD-PBE0": 4.7, "r²SCAN": 5.35, "PBEsol": 4.25, "PBEsol on the mesh": 4.29}, "principal_values_in_HSE06_MHz": [108, 93.8, 92.2], "axis_of_b_in_HSE06": "0.46 0.76 0.46"}, {"nucleus": "⁷⁵As", "count": 1, "place_Å": "-3.45 0.15 -3.45", "from_the_nearest_atom_with_the_most_spin_Å": 2.48, "neighbours": "4 Ga at 2.45 to 2.48 Å", "spin_on_each_atom": {"HSE06": 0.045, "DD-PBE0": 0.045, "r²SCAN": 0.045, "PBEsol": 0.043, "PBEsol on the mesh": 0.042}, "spin_in_its_sphere_in_HSE06": {"s": 0.003, "p": 0.017, "d": 0.002}, "isotropic_a_MHz": {"PBEsol": 36.5, "PBEsol on the mesh": 52.4}, "axial_b_MHz": {"HSE06": 12.9, "DD-PBE0": 12.9, "r²SCAN": 13.3, "PBEsol": 12.3, "PBEsol on the mesh": 11.2}, "principal_values_in_HSE06_MHz": [87.1, 50.2, 46.5], "axis_of_b_in_HSE06": "0.64 -0.43 0.64", "quadrupole_coupling_eQVzz/h_MHz": {"HSE06": 14.7, "DD-PBE0": 16.9, "r²SCAN": 15.9, "PBEsol": 19.1, "PBEsol on the mesh": 18.0}, "η_in_HSE06": 0.05}, {"nucleus": "⁷⁵As", "count": 2, "caution": "Some of these results are doubtful; see the notes after them.", "place_Å": "-0.65 -5.48 -6.36", "from_the_nearest_atom_with_the_most_spin_Å": 6.21, "neighbours": "4 Ga at 2.45 to 2.46 Å", "spin_on_each_atom": {"HSE06": 0.019, "DD-PBE0": 0.02, "r²SCAN": 0.021, "PBEsol": 0.02, "PBEsol on the mesh": 0.022}, "spin_in_its_sphere_in_HSE06": {"s": 0.003, "p": 0.009}, "isotropic_a_MHz": {"HSE06": 60.8, "DD-PBE0": 65.4, "r²SCAN": 64.7, "PBEsol": 70.5, "PBEsol on the mesh": 64.2}, "axial_b_MHz": {"HSE06": 6.18, "DD-PBE0": 6.21, "r²SCAN": 6.64, "PBEsol": 5.88, "PBEsol on the mesh": 6.55}, "principal_values_in_HSE06_MHz": [73.2, 55.4, 53.9], "axis_of_b_in_HSE06": "-0.55 0.61 0.57", "quadrupole_coupling_eQVzz/h_MHz": {"HSE06": 6.29, "DD-PBE0": 6.68, "r²SCAN": 6.53, "PBEsol": 6.91, "PBEsol on the mesh": 0.44}, "η_in_HSE06": 0.84, "notes_on_the_results": {"caution": ["Between the one k-point and the mesh, PBEsol differs by over a third in this shell's quadrupole coupling, so every method is rough there."]}}], "agreement_between_methods": {"about": "Each is against HSE06. The overlap is 1 − Σ|s − s′|/Σ(|s| + |s′|) over all atoms, and is 1 where their spins are the same. The counts and the mean are over the shells above that have a principal value of 5 MHz or more in HSE06, and the mean is of the changes' sizes, in the principal value whose axis lies nearest to that of HSE06's largest.", "DD-PBE0": {"overlap_of_the_atoms'_spins": 0.94, "shells_with_the_same_sign_of_a": "7 of 7", "same_strongest_shell": true, "mean_change_in_the_largest_principal_value_percent": 7}, "r²SCAN": {"overlap_of_the_atoms'_spins": 0.97, "shells_with_the_same_sign_of_a": "7 of 7", "same_strongest_shell": true, "mean_change_in_the_largest_principal_value_percent": 3}, "PBEsol": {"overlap_of_the_atoms'_spins": 0.88, "shells_with_the_same_sign_of_a": "7 of 7", "same_strongest_shell": true, "mean_change_in_the_largest_principal_value_percent": 15}}, "host_crystal": {"space_group": "F-43m", "primitive_cell_Å": ["2.8340 -2.8341 0.0000", "-2.8340 0.0000 -2.8340", "2.8340 2.8341 0.0000"], "supercell_matrix": [[3, 6, 3], [3, 0, 3], [3, 0, -3]], "nearest_image_Å": 17}, "run_times": ["a rough start in PBEsol or PBEsol+U, an HSE06 relaxation, and the couplings in HSE06 and then in the three other methods, and in PBEsol on a mesh, in VASP (216 atoms): 47,725 s on 32 vCPUs (Intel Xeon)."]}